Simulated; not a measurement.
{"series": "A molecule breaks one of a surface atom's bonds (the etchant: HF; the proton's relay: H₂O; the surface: β-Si₃N₄(0001) with 6.0 F and 6.0 NH per nm²; the site: 1; the atom's end groups: F; the atom's bonds to the solid: 3; the kind of bond: one to the solid)", "what_changes": "the bond", "about": "These values are gathered from the members' own records, and the series may have further members that aren't given here. A pair of members is compared in the methods that have both. The methods disagree on it if two put it in opposite orders, each by more than any stated margin, and it's otherwise too close to tell if one is within that margin. Signs are counted likewise. A percentage is null where the mean size is within the margin. Agreement between methods doesn't show that they're right.", "quantities": [{"quantity": "the barrier from the lowest earlier minimum on the surface to the saddle, in eV", "methods_and_checks": ["Plane-wave PAW DFT on slabs in VASP 6.6.1, with no zero-point terms. A learned potential proposed the structures, r²SCAN+rVV10 converged them, and any other method is a single point on those. Where 17 saddles from the same search were set against experiments, mostly for small molecules on silicon and metals, r²SCAN+rVV10's energy from the gas was off by 0.38 eV on average (70% of their mean size), and too low in 16. Against seven measured activation energies of eliminations from silanes, halodisilanes and germanes in the gas, r²SCAN+rVV10 with zero-point terms was off by 0.18 eV on average (8%), and missed our mark on the changes between like reactions (0.28 eV off, or about 100% of their mean size). On those molecules ωB97M-V (7%) and CCSD(T) (5%) met our marks. The highest step of one atom's removal didn't predict the measured activation energies of eight whole etches of Si and SiO₂, and missed our mark. Three of those, all by halogens or their atoms, had a stage for which no path to a stable product was found, and the other five were off by 0.8 eV on average (about 80%). These checks, and any counts of repeated searches, are from calculations in our DFT code, another code. The quickest 26 of 28 steps that were searched afresh in both codes had the same sort of outcome, though in one a search found only a part of the path. Their r²SCAN+rVV10 barriers and other energies differed by a mean 0.018 eV (under 2%), and by at most 0.05 eV but for two reaction energies (0.13 and 0.28 eV), whose searches probably found different products. The other 2 weren't compared. RPBE has no dispersion term, so can put a state that dispersion binds, as it does a large adsorbed molecule, far too high. The methods' agreement is therefore also counted without it. A value “on a cluster” is a hybrid's on the slab, corrected to the named method on a cluster that is cut from it, and so isn't independent of that hybrid's."], "members": [{"member": "to *N (a back bond)", "note": "Its own record lists a doubt.", "r²SCAN+rVV10": 1.23, "CCSD(T) on a cluster": 1.48, "HSE06-D3(BJ)": 1.38, "rev-vdW-DF2": 1.18, "RPBE": 1.49, "ωB97M-V on a cluster": 1.4}, {"member": "to *NH (a back bond)", "note": "Its own record lists a doubt. The bond may stay as a dative one, so this is an addition across it.", "r²SCAN+rVV10": 1.28, "CCSD(T) on a cluster": 1.56, "HSE06-D3(BJ)": 1.47, "rev-vdW-DF2": 1.32, "RPBE": 1.93, "ωB97M-V on a cluster": 1.46}], "agreement": {"margin": 0.03, "all methods but CCSD(T) on a cluster and RPBE and ωB97M-V on a cluster": {"on_each_member's_sign": {"agree": 2, "disagree": 0}, "on_each_pair's_order": {"agree": 1, "disagree": 0}}, "all methods": {"on_each_member's_sign": {"agree": 2, "disagree": 0}, "on_each_pair's_order": {"agree": 1, "disagree": 0}}, "HSE06-D3(BJ) against r²SCAN+rVV10": {"on_each_member's_sign": {"agree": 2, "disagree": 0}, "on_each_pair's_order": {"agree": 1, "disagree": 0}, "mean_difference": 0.17, "mean_absolute_difference_as_percent_of_the_mean_size": 13.5, "mean_absolute_difference_in_changes_between_members_as_percent_of_their_mean_size": 80.0}, "rev-vdW-DF2 against r²SCAN+rVV10": {"on_each_member's_sign": {"agree": 2, "disagree": 0}, "on_each_pair's_order": {"agree": 1, "disagree": 0}, "mean_difference": -0.005, "mean_absolute_difference_as_percent_of_the_mean_size": 3.6, "mean_absolute_difference_in_changes_between_members_as_percent_of_their_mean_size": 180.0}, "CCSD(T) on a cluster against r²SCAN+rVV10": {"on_each_member's_sign": {"agree": 2, "disagree": 0}, "on_each_pair's_order": {"agree": 1, "disagree": 0}, "mean_difference": 0.265, "mean_absolute_difference_as_percent_of_the_mean_size": 21.1, "mean_absolute_difference_in_changes_between_members_as_percent_of_their_mean_size": 60.0}, "RPBE against r²SCAN+rVV10": {"on_each_member's_sign": {"agree": 2, "disagree": 0}, "on_each_pair's_order": {"agree": 1, "disagree": 0}, "mean_difference": 0.455, "mean_absolute_difference_as_percent_of_the_mean_size": 36.3, "mean_absolute_difference_in_changes_between_members_as_percent_of_their_mean_size": 780.0}, "ωB97M-V on a cluster against r²SCAN+rVV10": {"on_each_member's_sign": {"agree": 2, "disagree": 0}, "on_each_pair's_order": {"agree": 1, "disagree": 0}, "mean_difference": 0.175, "mean_absolute_difference_as_percent_of_the_mean_size": 13.9, "mean_absolute_difference_in_changes_between_members_as_percent_of_their_mean_size": 20.0}}}, {"quantity": "the largest rise on the whole way from the reactants to the products, any desorption included, in eV", "methods_and_checks": ["Plane-wave PAW DFT on slabs in VASP 6.6.1, with no zero-point terms. A learned potential proposed the structures, r²SCAN+rVV10 converged them, and any other method is a single point on those. Where 17 saddles from the same search were set against experiments, mostly for small molecules on silicon and metals, r²SCAN+rVV10's energy from the gas was off by 0.38 eV on average (70% of their mean size), and too low in 16. Against seven measured activation energies of eliminations from silanes, halodisilanes and germanes in the gas, r²SCAN+rVV10 with zero-point terms was off by 0.18 eV on average (8%), and missed our mark on the changes between like reactions (0.28 eV off, or about 100% of their mean size). On those molecules ωB97M-V (7%) and CCSD(T) (5%) met our marks. The highest step of one atom's removal didn't predict the measured activation energies of eight whole etches of Si and SiO₂, and missed our mark. Three of those, all by halogens or their atoms, had a stage for which no path to a stable product was found, and the other five were off by 0.8 eV on average (about 80%). These checks, and any counts of repeated searches, are from calculations in our DFT code, another code. The quickest 26 of 28 steps that were searched afresh in both codes had the same sort of outcome, though in one a search found only a part of the path. Their r²SCAN+rVV10 barriers and other energies differed by a mean 0.018 eV (under 2%), and by at most 0.05 eV but for two reaction energies (0.13 and 0.28 eV), whose searches probably found different products. The other 2 weren't compared. RPBE has no dispersion term, so can put a state that dispersion binds, as it does a large adsorbed molecule, far too high. The methods' agreement is therefore also counted without it. A value “on a cluster” is a hybrid's on the slab, corrected to the named method on a cluster that is cut from it, and so isn't independent of that hybrid's."], "members": [{"member": "to *N (a back bond)", "note": "Its own record lists a doubt.", "r²SCAN+rVV10": 1.23, "CCSD(T) on a cluster": 1.48, "HSE06-D3(BJ)": 1.38, "rev-vdW-DF2": 1.18, "RPBE": 1.49, "ωB97M-V on a cluster": 1.4}, {"member": "to *NH (a back bond)", "note": "Its own record lists a doubt. The bond may stay as a dative one, so this is an addition across it.", "r²SCAN+rVV10": 1.28, "CCSD(T) on a cluster": 1.56, "HSE06-D3(BJ)": 1.47, "rev-vdW-DF2": 1.32, "RPBE": 1.93, "ωB97M-V on a cluster": 1.46}], "agreement": {"margin": 0.03, "all methods but CCSD(T) on a cluster and RPBE and ωB97M-V on a cluster": {"on_each_member's_sign": {"agree": 2, "disagree": 0}, "on_each_pair's_order": {"agree": 1, "disagree": 0}}, "all methods": {"on_each_member's_sign": {"agree": 2, "disagree": 0}, "on_each_pair's_order": {"agree": 1, "disagree": 0}}, "HSE06-D3(BJ) against r²SCAN+rVV10": {"on_each_member's_sign": {"agree": 2, "disagree": 0}, "on_each_pair's_order": {"agree": 1, "disagree": 0}, "mean_difference": 0.17, "mean_absolute_difference_as_percent_of_the_mean_size": 13.5, "mean_absolute_difference_in_changes_between_members_as_percent_of_their_mean_size": 80.0}, "rev-vdW-DF2 against r²SCAN+rVV10": {"on_each_member's_sign": {"agree": 2, "disagree": 0}, "on_each_pair's_order": {"agree": 1, "disagree": 0}, "mean_difference": -0.005, "mean_absolute_difference_as_percent_of_the_mean_size": 3.6, "mean_absolute_difference_in_changes_between_members_as_percent_of_their_mean_size": 180.0}, "CCSD(T) on a cluster against r²SCAN+rVV10": {"on_each_member's_sign": {"agree": 2, "disagree": 0}, "on_each_pair's_order": {"agree": 1, "disagree": 0}, "mean_difference": 0.265, "mean_absolute_difference_as_percent_of_the_mean_size": 21.1, "mean_absolute_difference_in_changes_between_members_as_percent_of_their_mean_size": 60.0}, "RPBE against r²SCAN+rVV10": {"on_each_member's_sign": {"agree": 2, "disagree": 0}, "on_each_pair's_order": {"agree": 1, "disagree": 0}, "mean_difference": 0.455, "mean_absolute_difference_as_percent_of_the_mean_size": 36.3, "mean_absolute_difference_in_changes_between_members_as_percent_of_their_mean_size": 780.0}, "ωB97M-V on a cluster against r²SCAN+rVV10": {"on_each_member's_sign": {"agree": 2, "disagree": 0}, "on_each_pair's_order": {"agree": 1, "disagree": 0}, "mean_difference": 0.175, "mean_absolute_difference_as_percent_of_the_mean_size": 13.9, "mean_absolute_difference_in_changes_between_members_as_percent_of_their_mean_size": 20.0}}}, {"quantity": "the saddle's energy from the gas, in eV", "methods_and_checks": ["Plane-wave PAW DFT on slabs in VASP 6.6.1, with no zero-point terms. A learned potential proposed the structures, r²SCAN+rVV10 converged them, and any other method is a single point on those. Where 17 saddles from the same search were set against experiments, mostly for small molecules on silicon and metals, r²SCAN+rVV10's energy from the gas was off by 0.38 eV on average (70% of their mean size), and too low in 16. Against seven measured activation energies of eliminations from silanes, halodisilanes and germanes in the gas, r²SCAN+rVV10 with zero-point terms was off by 0.18 eV on average (8%), and missed our mark on the changes between like reactions (0.28 eV off, or about 100% of their mean size). On those molecules ωB97M-V (7%) and CCSD(T) (5%) met our marks. The highest step of one atom's removal didn't predict the measured activation energies of eight whole etches of Si and SiO₂, and missed our mark. Three of those, all by halogens or their atoms, had a stage for which no path to a stable product was found, and the other five were off by 0.8 eV on average (about 80%). These checks, and any counts of repeated searches, are from calculations in our DFT code, another code. The quickest 26 of 28 steps that were searched afresh in both codes had the same sort of outcome, though in one a search found only a part of the path. Their r²SCAN+rVV10 barriers and other energies differed by a mean 0.018 eV (under 2%), and by at most 0.05 eV but for two reaction energies (0.13 and 0.28 eV), whose searches probably found different products. The other 2 weren't compared. RPBE has no dispersion term, so can put a state that dispersion binds, as it does a large adsorbed molecule, far too high. The methods' agreement is therefore also counted without it. A value “on a cluster” is a hybrid's on the slab, corrected to the named method on a cluster that is cut from it, and so isn't independent of that hybrid's."], "members": [{"member": "to *N (a back bond)", "note": "Its own record lists a doubt.", "r²SCAN+rVV10": 0.17, "CCSD(T) on a cluster": 0.66, "HSE06-D3(BJ)": 0.48, "rev-vdW-DF2": 0.26, "RPBE": 1.16, "ωB97M-V on a cluster": 0.53}, {"member": "to *NH (a back bond)", "note": "Its own record lists a doubt. The bond may stay as a dative one, so this is an addition across it.", "r²SCAN+rVV10": 0.21, "CCSD(T) on a cluster": 0.73, "HSE06-D3(BJ)": 0.56, "rev-vdW-DF2": 0.39, "RPBE": 1.59, "ωB97M-V on a cluster": 0.58}], "agreement": {"margin": 0.03, "all methods but CCSD(T) on a cluster and RPBE and ωB97M-V on a cluster": {"on_each_member's_sign": {"agree": 2, "disagree": 0}, "on_each_pair's_order": {"agree": 1, "disagree": 0}}, "all methods": {"on_each_member's_sign": {"agree": 2, "disagree": 0}, "on_each_pair's_order": {"agree": 1, "disagree": 0}}, "HSE06-D3(BJ) against r²SCAN+rVV10": {"on_each_member's_sign": {"agree": 2, "disagree": 0}, "on_each_pair's_order": {"agree": 1, "disagree": 0}, "mean_difference": 0.33, "mean_absolute_difference_as_percent_of_the_mean_size": 173.7, "mean_absolute_difference_in_changes_between_members_as_percent_of_their_mean_size": 100.0}, "rev-vdW-DF2 against r²SCAN+rVV10": {"on_each_member's_sign": {"agree": 2, "disagree": 0}, "on_each_pair's_order": {"agree": 1, "disagree": 0}, "mean_difference": 0.135, "mean_absolute_difference_as_percent_of_the_mean_size": 71.1, "mean_absolute_difference_in_changes_between_members_as_percent_of_their_mean_size": 225.0}, "CCSD(T) on a cluster against r²SCAN+rVV10": {"on_each_member's_sign": {"agree": 2, "disagree": 0}, "on_each_pair's_order": {"agree": 1, "disagree": 0}, "mean_difference": 0.505, "mean_absolute_difference_as_percent_of_the_mean_size": 265.8, "mean_absolute_difference_in_changes_between_members_as_percent_of_their_mean_size": 75.0}, "RPBE against r²SCAN+rVV10": {"on_each_member's_sign": {"agree": 2, "disagree": 0}, "on_each_pair's_order": {"agree": 1, "disagree": 0}, "mean_difference": 1.19, "mean_absolute_difference_as_percent_of_the_mean_size": 623.7, "mean_absolute_difference_in_changes_between_members_as_percent_of_their_mean_size": 975.0}, "ωB97M-V on a cluster against r²SCAN+rVV10": {"on_each_member's_sign": {"agree": 2, "disagree": 0}, "on_each_pair's_order": {"agree": 1, "disagree": 0}, "mean_difference": 0.365, "mean_absolute_difference_as_percent_of_the_mean_size": 192.1, "mean_absolute_difference_in_changes_between_members_as_percent_of_their_mean_size": 25.0}}}, {"quantity": "the adsorption energy, in eV", "methods_and_checks": ["Plane-wave PAW DFT on slabs in VASP 6.6.1, with no zero-point terms. A learned potential proposed the structures, r²SCAN+rVV10 converged them, and any other method is a single point on those. Where 17 saddles from the same search were set against experiments, mostly for small molecules on silicon and metals, r²SCAN+rVV10's energy from the gas was off by 0.38 eV on average (70% of their mean size), and too low in 16. Against seven measured activation energies of eliminations from silanes, halodisilanes and germanes in the gas, r²SCAN+rVV10 with zero-point terms was off by 0.18 eV on average (8%), and missed our mark on the changes between like reactions (0.28 eV off, or about 100% of their mean size). On those molecules ωB97M-V (7%) and CCSD(T) (5%) met our marks. The highest step of one atom's removal didn't predict the measured activation energies of eight whole etches of Si and SiO₂, and missed our mark. Three of those, all by halogens or their atoms, had a stage for which no path to a stable product was found, and the other five were off by 0.8 eV on average (about 80%). These checks, and any counts of repeated searches, are from calculations in our DFT code, another code. The quickest 26 of 28 steps that were searched afresh in both codes had the same sort of outcome, though in one a search found only a part of the path. Their r²SCAN+rVV10 barriers and other energies differed by a mean 0.018 eV (under 2%), and by at most 0.05 eV but for two reaction energies (0.13 and 0.28 eV), whose searches probably found different products. The other 2 weren't compared. RPBE has no dispersion term, so can put a state that dispersion binds, as it does a large adsorbed molecule, far too high. The methods' agreement is therefore also counted without it. A value “on a cluster” is a hybrid's on the slab, corrected to the named method on a cluster that is cut from it, and so isn't independent of that hybrid's."], "members": [{"member": "to *N (a back bond)", "note": "Its own record lists a doubt.", "r²SCAN+rVV10": -1.06, "CCSD(T) on a cluster": -0.82, "HSE06-D3(BJ)": -0.9, "rev-vdW-DF2": -0.91, "RPBE": -0.33, "ωB97M-V on a cluster": -0.88}, {"member": "to *NH (a back bond)", "note": "Its own record lists a doubt. The bond may stay as a dative one, so this is an addition across it.", "r²SCAN+rVV10": -1.07, "CCSD(T) on a cluster": -0.82, "HSE06-D3(BJ)": -0.91, "rev-vdW-DF2": -0.93, "RPBE": -0.34, "ωB97M-V on a cluster": -0.88}], "agreement": {"margin": 0.03, "all methods but CCSD(T) on a cluster and RPBE and ωB97M-V on a cluster": {"on_each_member's_sign": {"agree": 2, "disagree": 0}, "on_each_pair's_order": {"agree": 0, "disagree": 0, "too_close_to_tell": 1}}, "all methods": {"on_each_member's_sign": {"agree": 2, "disagree": 0}, "on_each_pair's_order": {"agree": 0, "disagree": 0, "too_close_to_tell": 1}}, "HSE06-D3(BJ) against r²SCAN+rVV10": {"on_each_member's_sign": {"agree": 2, "disagree": 0}, "on_each_pair's_order": {"agree": 0, "disagree": 0, "too_close_to_tell": 1}, "mean_difference": 0.16, "mean_absolute_difference_as_percent_of_the_mean_size": 15.0, "mean_absolute_difference_in_changes_between_members_as_percent_of_their_mean_size": null}, "rev-vdW-DF2 against r²SCAN+rVV10": {"on_each_member's_sign": {"agree": 2, "disagree": 0}, "on_each_pair's_order": {"agree": 0, "disagree": 0, "too_close_to_tell": 1}, "mean_difference": 0.145, "mean_absolute_difference_as_percent_of_the_mean_size": 13.6, "mean_absolute_difference_in_changes_between_members_as_percent_of_their_mean_size": null}, "CCSD(T) on a cluster against r²SCAN+rVV10": {"on_each_member's_sign": {"agree": 2, "disagree": 0}, "on_each_pair's_order": {"agree": 0, "disagree": 0, "too_close_to_tell": 1}, "mean_difference": 0.245, "mean_absolute_difference_as_percent_of_the_mean_size": 23.0, "mean_absolute_difference_in_changes_between_members_as_percent_of_their_mean_size": null}, "RPBE against r²SCAN+rVV10": {"on_each_member's_sign": {"agree": 2, "disagree": 0}, "on_each_pair's_order": {"agree": 0, "disagree": 0, "too_close_to_tell": 1}, "mean_difference": 0.73, "mean_absolute_difference_as_percent_of_the_mean_size": 68.5, "mean_absolute_difference_in_changes_between_members_as_percent_of_their_mean_size": null}, "ωB97M-V on a cluster against r²SCAN+rVV10": {"on_each_member's_sign": {"agree": 2, "disagree": 0}, "on_each_pair's_order": {"agree": 0, "disagree": 0, "too_close_to_tell": 1}, "mean_difference": 0.185, "mean_absolute_difference_as_percent_of_the_mean_size": 17.4, "mean_absolute_difference_in_changes_between_members_as_percent_of_their_mean_size": null}}}, {"quantity": "the reaction energy, in eV", "methods_and_checks": ["Plane-wave PAW DFT on slabs in VASP 6.6.1, with no zero-point terms. A learned potential proposed the structures, r²SCAN+rVV10 converged them, and any other method is a single point on those. Where 17 saddles from the same search were set against experiments, mostly for small molecules on silicon and metals, r²SCAN+rVV10's energy from the gas was off by 0.38 eV on average (70% of their mean size), and too low in 16. Against seven measured activation energies of eliminations from silanes, halodisilanes and germanes in the gas, r²SCAN+rVV10 with zero-point terms was off by 0.18 eV on average (8%), and missed our mark on the changes between like reactions (0.28 eV off, or about 100% of their mean size). On those molecules ωB97M-V (7%) and CCSD(T) (5%) met our marks. The highest step of one atom's removal didn't predict the measured activation energies of eight whole etches of Si and SiO₂, and missed our mark. Three of those, all by halogens or their atoms, had a stage for which no path to a stable product was found, and the other five were off by 0.8 eV on average (about 80%). These checks, and any counts of repeated searches, are from calculations in our DFT code, another code. The quickest 26 of 28 steps that were searched afresh in both codes had the same sort of outcome, though in one a search found only a part of the path. Their r²SCAN+rVV10 barriers and other energies differed by a mean 0.018 eV (under 2%), and by at most 0.05 eV but for two reaction energies (0.13 and 0.28 eV), whose searches probably found different products. The other 2 weren't compared. RPBE has no dispersion term, so can put a state that dispersion binds, as it does a large adsorbed molecule, far too high. The methods' agreement is therefore also counted without it. A value “on a cluster” is a hybrid's on the slab, corrected to the named method on a cluster that is cut from it, and so isn't independent of that hybrid's."], "members": [{"member": "to *N (a back bond)", "note": "Its own record lists a doubt. It's to the lowest product found, which is at another bond or site than the path. The path's own is +0.01 eV in r²SCAN+rVV10.", "r²SCAN+rVV10": -0.34, "HSE06-D3(BJ)": -0.14, "rev-vdW-DF2": -0.19, "RPBE": 0.08}, {"member": "to *NH (a back bond)", "note": "Its own record lists a doubt. The bond may stay as a dative one, so this is an addition across it.", "r²SCAN+rVV10": 0.14, "CCSD(T) on a cluster": 0.34, "HSE06-D3(BJ)": 0.32, "rev-vdW-DF2": 0.23, "RPBE": 0.77, "ωB97M-V on a cluster": 0.28}], "agreement": {"margin": 0.03, "all methods but RPBE and CCSD(T) on a cluster and ωB97M-V on a cluster": {"on_each_member's_sign": {"agree": 2, "disagree": 0}, "on_each_pair's_order": {"agree": 1, "disagree": 0}}, "all methods": {"on_each_member's_sign": {"agree": 1, "disagree": 1}, "on_each_pair's_order": {"agree": 1, "disagree": 0}}, "HSE06-D3(BJ) against r²SCAN+rVV10": {"on_each_member's_sign": {"agree": 2, "disagree": 0}, "on_each_pair's_order": {"agree": 1, "disagree": 0}, "mean_difference": 0.19, "mean_absolute_difference_as_percent_of_the_mean_size": 79.2, "mean_absolute_difference_in_changes_between_members_as_percent_of_their_mean_size": 4.2}, "rev-vdW-DF2 against r²SCAN+rVV10": {"on_each_member's_sign": {"agree": 2, "disagree": 0}, "on_each_pair's_order": {"agree": 1, "disagree": 0}, "mean_difference": 0.12, "mean_absolute_difference_as_percent_of_the_mean_size": 50.0, "mean_absolute_difference_in_changes_between_members_as_percent_of_their_mean_size": 12.5}, "RPBE against r²SCAN+rVV10": {"on_each_member's_sign": {"agree": 1, "disagree": 1}, "on_each_pair's_order": {"agree": 1, "disagree": 0}, "mean_difference": 0.525, "mean_absolute_difference_as_percent_of_the_mean_size": 218.7, "mean_absolute_difference_in_changes_between_members_as_percent_of_their_mean_size": 43.7}}}]}